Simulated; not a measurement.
{"formula": "Ca2Pd3GaAl4", "space_group": "P-4m2", "property": "plasma frequency and Fermi velocity", "method": {"name": "r²SCAN", "program": "The DFT code and BoltzTraP2 26.3.1", "known_error": "In our tests on 28 metals, its plasma frequencies missed the measured ones by 13% in the median and were mostly too high, most of all in the magnets Fe and FeSn, at 1.7 and 2.6 times the measured."}, "notes": ["BoltzTraP2 interpolated the bands from 4752 irreducible k-points. The sums over the Fermi surface are at 300 K, without spin–orbit coupling. The plasma frequency is Drude's, unscreened. All electrons are taken to have one mean free path λ, which isn't calculated. Correlations that make electrons heavier are left out."], "structure": {"cell": {"a": 4.227, "c": 10.665}, "sites": [["Ca", "2g", 0, 0.5, 0.2484], ["Pd", "1a", 0, 0, 0], ["Pd", "2g", 0, 0.5, 0.6299], ["Ga", "1b", 0.5, 0.5, 0], ["Al", "1c", 0.5, 0.5, 0.5], ["Al", "1d", 0, 0, 0.5], ["Al", "2g", 0, 0.5, 0.8641]], "relaxed_in": "r²SCAN", "starting_structure": "a calculated one from the Alexandria database"}, "values": {"plasma_frequency_eV": 5.16, "rms_fermi_velocity_1e5_m_per_s": 6.34, "resistivity_times_mean_free_path_1e-16_ohm_m2": 12.5, "lowest_plasma_frequency_eV": 3.47, "highest_plasma_frequency_eV": 5.82, "resistivity_times_mean_free_path_along_best_axis_1e-16_ohm_m2": 9.81, "resistivity_times_mean_free_path_along_worst_axis_1e-16_ohm_m2": 27.2}, "ground_state": {"method": "r²SCAN", "program": "dft", "energy_above_hull_meV_per_atom": 88, "magnetic_order": "none"}, "notes_on_the_results": {"notes": ["The plasma frequency is 5.82 eV in the ab plane and 3.47 along c, with a root mean square of 5.16. On their own k-mesh, these sums have 0.48 states per eV and atom at the Fermi level.", "The resistivity times λ is 9.81 × 10⁻¹⁶ Ω m² in the ab plane and 27.2 along c, with a harmonic mean of 12.5."]}, "run_times": {"this_property": ["r²SCAN single point with band energies (10 atoms, 256 k-points, bands at 50 k-points): 30 s on 4 vCPUs (AMD EPYC).", "r²SCAN single point with band energies, 14 runs (10 atoms, 256 k-points): from 11 s (bands at 276 k-points) to 43 s (bands at 1,188 k-points) on 16 vCPUs (AMD EPYC), summing to 5.8 min.", "BoltzTraP2, band interpolation and Boltzmann transport, 5 runs (10 atoms, 8 bands): from 6 s (50 irreducible k-points) to 30 s (1,768 irreducible k-points) on 4 vCPUs (AMD EPYC), summing to 59 s.", "BoltzTraP2, band interpolation and Boltzmann transport (10 atoms, 8 bands, 4,752 irreducible k-points): 2.1 min on 32 vCPUs (AMD EPYC).", "Together these used 2.7 vCPU-hours."]}}